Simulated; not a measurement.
{"step": "Co(CH3C(O)CC(CH3)O)(acac)* → Co(acac)* + CH3C(O)CC(CH3)O*", "abbreviations": {"acac": "acetylacetonate, C5H7O2"}, "face": "CoSi₂(110)", "about": "Part of a network of reactions for the thermal atomic layer deposition of CoSi2 on itself. The slab was cut from the crystal at rev-vdW-DF2's lattice (a = 5.349 Å), and is 7.6 Å thick, with its lowest 60% of atoms held and Co and Si outermost. In rev-vdW-DF2 its surface energy is 16% above that of the lowest face that was tried, (111), at chemical potentials midway between those of the film's equilibria with its two neighbouring solids. In rev-vdW-DF2's tests of this slab with Cl, CO and an adatom, a finer k-mesh than the energies' moved an energy of adsorption by up to 0.03 eV (1.8%), a wider cell (where the site was the same) by 0.02 eV (1.3%), and more held layers by 0.03 eV (1.8%), where the percentages are of those energies' mean size.", "method": "Plane-wave PAW DFT in our DFT code. rev-vdW-DF2 made the structures and vibrations, from starts that learned potentials proposed, and r²SCAN+rVV10, optB88-vdW and RPBE are single points on those structures. optB88-vdW is close kin to rev-vdW-DF2, so their agreement shows little, and RPBE has no dispersion, so it binds large fragments too weakly. A star marks what is adsorbed. Each fragment is alone in its cell on a clean face, where a film that grows is crowded and rough. Energies are electronic, with no zero-point energy unless they say so. The slab is Co40Si80, with its lowest 72 atoms held, in a cell of 1.62 nm² by 27.5 Å, with a dipole correction. Its k-mesh is 2×2 shifted for structures and 2×2 shifted for energies, which are extrapolated from a Gaussian smearing of 0.2 eV. Each energy had a search for lower electronic states. rev-vdW-DF2's also tested for a magnet, and the other methods have spin only where it found one. Wavenumbers are with the slab held still, so by the reduced mass the stretch of a bond to one of its atoms is too low, by up to about half where that atom is much the lighter. Reactants and products are each at their lowest found, and apart, from runs that aren't among those timed here. Atoms count as bonded within 1.22 times the sum of their covalent radii plus 0.1 Å, and hollows of different stacking aren't told apart.", "search": "The learned potential PET-MAD began 32 scans, and refined the lowest, which it also tried at 24 other places. Another learned potential climbed from 32 copies of the lowest tops. A second search began from a low pose of Co(CH3C(O)CC(CH3)O)(acac)* that DFT had relaxed. DFT tried 6 of the lowest paths, and a lower one may exist. Moves between sites and conformers are taken to be faster than the step. One calculator jumped between all these structures, which is the likely cause of any warning on its trajectory's energy.", "known_errors": ["Against 15 barriers of small molecules on Ru, Rh, Ir and NiAl, derived from measurements (three are those of functionals that match molecular beams, one of them RPBE), the mean absolute error was 0.41 eV (46% of the mean size) in rev-vdW-DF2, 0.50 (55%) in r²SCAN+rVV10, 0.35 (39%) in optB88-vdW and 0.16 (18%) in RPBE. On average rev-vdW-DF2 put the 7 from the gas 0.56 eV (77%) too low, the 5 splittings on the surface 0.29 eV (31%) too low and the 3 recombinations 0.28 eV (22%) too high. In rev-vdW-DF2, 29 differences between them of over 0.2 eV (0.87 on average) were 58% off, and 86% had the right sign. So rev-vdW-DF2 missed our pass mark (0.2 eV and 25%, with differences under 50% off and 85% right in sign). RPBE met it. Trends between faces are barely tested. No measured case had a halogen, a precursor or a large ligand, or was on Mo or a silicide.", "In all 26 whole reactions that were checked against tabulated enthalpies (of metal halides, carbonyls and RuO₄), all four methods put the way from the gaseous precursor to the film too far uphill, by a mean 1.6 to 1.9 eV a molecule (47% to 57% of the mean size). Their spread doesn't show this error, and how it's shared among the steps is unknown.", "A random 162 steps were searched again on PET-MAD alone, about three times as hard and from another seed. In rev-vdW-DF2 its top was over 0.1 eV lower (about 14% of a typical barrier) in 24, and that much higher in 11. Only 10 of the lower ones were converged saddles that lead to the products, and those were at most 0.5 eV lower.", "As a test of the program alone, VASP made r²SCAN+rVV10 single points on the same structures for 1099 steps of smaller fragments without spin. Its barriers differed from our DFT code's by a mean 0.004 eV (0.6% of their mean size), and by at most 0.03."], "outcome": "The top is a saddle that was converged on DFT's forces, with a negative curvature along its mode. DFT relaxations from its two sides gave the structures before and after it. Those could stop at 0.05 eV/Å, so either may be a shelf and no true minimum.", "top_above_the_reactants_eV": {"rev-vdW-DF2": 0.54, "r²SCAN+rVV10": 0.35, "optB88-vdW": 0.53, "RPBE": 0.68, "range": "0.33 eV, 63% of their mean size (0.19 eV without RPBE)"}, "reaction_energy_eV": {"rev-vdW-DF2": -1.98, "r²SCAN+rVV10": -1.98, "optB88-vdW": -1.91, "RPBE": -1.68, "range": "0.30 eV, 16% of their mean size (0.07 eV without RPBE)", "signs": "agree"}, "rates": {"about": "By transition-state theory, at kT/h over the highest in free energy of the top and the two sides, with no tunnelling, diffusion or count of equivalent paths. Where two fragments meet, a constant is per site, and is to be multiplied by both coverages. The adsorbate's atoms vibrate harmonically on a rigid slab, with imaginary modes and those under 50 cm⁻¹ raised to that, which understates the entropy of what is loosely bound.", "°C": [200, 300, 400], "forward": {"rev-vdW-DF2_zero_point_change_to_the_top_eV": -0.02, "rev-vdW-DF2_prefactor_over_the_top_at_300_°C_per_s": "1.4e+12", "log10_rate_constant_per_s": {"rev-vdW-DF2": [6.7, 7.6, 8.3], "r²SCAN+rVV10": [8.7, 9.3, 9.7], "optB88-vdW": [6.7, 7.7, 8.3], "RPBE": [5.1, 6.3, 7.2], "range": [3.6, 3.0, 2.5], "range_without_RPBE": [2.0, 1.7, 1.4]}}, "backward": {"rev-vdW-DF2_zero_point_change_to_the_top_eV": -0.03, "rev-vdW-DF2_prefactor_over_the_top_at_300_°C_per_s": "1.8e+13", "log10_rate_constant_per_s": {"rev-vdW-DF2": [-13.4, -8.7, -5.4], "r²SCAN+rVV10": [-11.4, -7.0, -4.0], "optB88-vdW": [-12.5, -8.0, -4.8], "RPBE": [-11.7, -7.3, -4.2], "range": [2.0, 1.7, 1.4], "range_without_RPBE": [2.0, 1.7, 1.4]}}}, "in_rev-vdW-DF2": {"apart": {"Co(CH3C(O)CC(CH3)O)(acac)*": "Co to 2 Co and 2 Si; C to 1 Co (×2); C to 1 Si; O to 1 Si (×2)", "Co(acac)*": "Co to 4 Co and 6 Si; O to 1 Co; C to 1 Si; O to 1 Si", "CH3C(O)CC(CH3)O*": "O to 1 Si (×2); C to 1 Co and 1 Si; C to 1 Si"}, "along_the_path": {"before": {"eV_against_the_top_on_the_structures_mesh": -0.12, "parting_Co1–C23_Å": 2.09, "bonded": "Co to 1 Co and 2 Si; C to 1 Co (×2); O to 1 Si (×3); C to 1 Co and 1 Si"}, "top": {"eV_against_the_top_on_the_structures_mesh": 0.0, "parting_Co1–C23_Å": 2.62, "bonded": "Co to 2 Co and 2 Si; O to 1 Si (×3); C to 1 Co and 1 Si; C to 1 Co"}, "after": {"eV_against_the_top_on_the_structures_mesh": -0.06, "parting_Co1–C23_Å": 3.37, "bonded": "Co to 2 Co and 2 Si; O to 1 Si (×3); C to 1 Si"}}, "at_the_top": {"bonds_to_the_slab_Å": {"Co1–Si(s)": [2.19, 2.21], "Co1–Co(s)": [2.33, 2.71], "O15–Si(s)": [1.75], "O21–Si(s)": [1.76], "C22–Si(s)": [1.89], "C22–Co(s)": [2.24], "C23–Co(s)": [2.28], "O28–Si(s)": [1.73]}, "own_bonds_Å": {"Co1–C6": 2.07, "C2–C6": 1.51, "Co1–O7": 1.87, "C6–O7": 1.31, "C6–C8": 1.46, "C8–C10": 1.39, "C10–C11": 1.49, "C10–O15": 1.33, "C16–C20": 1.5, "C20–O21": 1.33, "C20–C22": 1.41, "C22–C23": 1.46, "C23–C24": 1.51, "C23–O28": 1.4}, "bader_charge_e": -2.99, "bader_charges_e": {"Co1": 0.09, "C2": 0.01, "C6": 0.62, "O7": -1.06, "C8": -0.13, "C10": 0.59, "C11": 0.02, "O15": -1.33, "C16": 0.02, "C20": 0.63, "O21": -1.32, "C22": -0.71, "C23": 0.39, "C24": 0.04, "O28": -1.28}, "work_function_eV": {"clean": 5.1, "with_it": 4.18}, "d_band_centre_of_the_bonded_atoms_when_clean_eV": -1.15, "moment_of_the_cell_μB": 0.41, "largest_move_of_a_slab_atom_Å": 0.4, "wavenumbers_cm-1": "25i 68 77 80 96 123 131 150 155 159 167 171 188 202 211 215 232 244 258 266 278 309 312 321 378 384 405 443 481 483 503 530 551 569 612 622 649 762 825 837 881 894 961 983 985 986 998 1000 1006 1006 1105 1139 1221 1247 1251 1275 1332 1340 1343 1349 1352 1364 1398 1408 1419 1419 1427 1432 1436 1452 1498 2684 2911 2919 2933 2941 2995 2998 3015 3028 3039 3049 3077 3104", "structure_Å": "Co1 0.00 0.00 1.63; C2 -1.49 1.86 3.51; H3 -2.13 0.97 3.42; H4 -1.97 2.67 2.96; H5 -1.45 2.12 4.58; C6 -0.11 1.55 2.99; O7 0.46 0.43 3.39; C8 0.69 2.56 2.32; H9 1.71 2.22 1.97; C10 0.52 3.94 2.41; C11 -0.27 4.69 3.42; H12 -0.46 4.12 4.34; H13 -1.24 5.01 2.99; H14 0.28 5.61 3.67; O15 1.11 4.75 1.53; C16 1.15 -3.03 3.37; H17 0.61 -3.33 4.28; H18 1.21 -1.93 3.35; H19 2.17 -3.45 3.42; C20 0.49 -3.56 2.14; O21 1.14 -4.58 1.61; C22 -0.68 -3.06 1.52; C23 -1.56 -2.05 2.09; C24 -1.70 -1.82 3.58; H25 -0.78 -1.48 4.07; H26 -2.49 -1.09 3.76; H27 -2.02 -2.78 4.03; O28 -2.83 -1.89 1.53; Co(s) 1.28 1.86 0.12; Co(s) -0.86 -1.43 0.01; Si(s) 1.40 -0.55 0.01; Si(s) -1.02 0.96 -0.06; Si(s) 1.55 4.16 -0.07; Si(s) 1.25 -5.24 -0.03; Si(s) -1.19 -3.82 -0.13; Si(s) -3.14 -2.40 -0.10"}}, "notes": ["Whatever has over nine atoms other than H is in a wider cell than the rest. Each energy is taken against its own cell's clean slab."], "doubts": ["Some of these results are doubtful; see the notes after them."], "notes_on_the_results": {"doubts": ["CH3C(O)CC(CH3)O* moves distant atoms of the slab by up to 0.45 Å, so its energy may include a change of the face itself."]}, "run_times": ["a search for a fragment's poses with the learned potential PET-MAD (148 atoms): 2,009 s on 16 vCPUs (AMD EPYC).", "a search for a step's saddles with the learned potential PET-MAD, 2 runs (148 atoms): 3,266 to 5,580 s each on 16 vCPUs (AMD EPYC, Intel Xeon).", "rev-vdW-DF2 search for a saddle and its ends in our DFT code, with the learned potential PET-MAD choosing the steps, 4 runs (148 atoms): 1,585 to 17,322 s each on 16 vCPUs (AMD EPYC, Intel Xeon).", "rev-vdW-DF2 relaxation of a slab in our DFT code (120 atoms): 55 s on 16 vCPUs (AMD EPYC).", "rev-vdW-DF2 single point on a slab in our DFT code, with a search for lower electronic states, 3 runs (120 to 148 atoms): 70 to 653 s each on 16 vCPUs (AMD EPYC, Intel Xeon).", "r²SCAN+rVV10 single point on a slab in our DFT code, with a search for lower electronic states, 2 runs (120 to 148 atoms): 239 to 1,244 s each on 16 vCPUs (AMD EPYC, Intel Xeon).", "optB88-vdW single point on a slab in our DFT code, with a search for lower electronic states, 2 runs (120 to 148 atoms): 33 to 575 s each on 16 vCPUs (AMD EPYC).", "RPBE single point on a slab in our DFT code, with a search for lower electronic states, 2 runs (120 to 148 atoms): 49 to 1,067 s each on 16 vCPUs (AMD EPYC, Intel Xeon).", "searches for saddles and their ends with a learned potential, and not DFT (148 atoms): 33 s on one shared H100.", "rev-vdW-DF2 force constants of an adsorbate by finite differences in our DFT code, 5 runs (148 atoms): 1,836 to 5,086 s each on 16 vCPUs (AMD EPYC, Intel Xeon)."]}